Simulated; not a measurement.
{"subject": "A step of wet etching: the Si–N bond of Si(NH₂)(OH)₂–N(SiH₃)₂, attacked in water by OH⁻, with 3 further water molecules", "context": "The cluster is a free molecule that stands for one site of silicon nitride, with no lattice to hold it. The etchant is met in TMAH, KOH and ammonia baths. Clusters and etchants are crossed systematically, so this needn't be a workable etch, and one step's rate isn't a film's etch rate.", "cluster_smiles": "N[Si:1](O)(O)[N:2]([SiH3])[SiH3]", "etchant_smiles": "[OH-:3]", "numbered_atoms": "1 is the centre, 2 leaves it, and 3 or an atom like it attacks. Protons on N, O, S and halogens are free to move, so the names are of the starting forms.", "total_charge": -1, "method": {"search": "A learned potential (OrbMol-v2), with a correction for the solvent that we fitted to DFT, searched at random for the complexes, intermediates and saddles, with protons passing directly or by way of the other molecules. It kept only paths on which the named etchant breaks the named bond, though a water may bind the centre too, and which leave the cluster's other bonds whole. So an attack by another of the molecules, on another bond or on a capping group may be faster. Most of that search ran on a quicker network that we taught to copy the potential, which then refined the lowest. All structures are closed shells, so no path by way of radicals, or of the solid's own electrons and holes, was searched.", "structures_and_vibrations": "B3LYP-D4 in PySCF, in a C-PCM continuum of water with SMD's radii (but at least 2 Å for metals), then converged the lowest candidates, followed each saddle downhill to both its ends by relaxations in short steps, and gave the vibrations, by differences of its forces. Its basis is def2-SVP on H to F, and def2-TZVP on heavier atoms without the main groups' f functions, with diffuse functions on N, chalcogens and halogens. Every structure, vibration and energy here is from DFT or beyond. ", "energies": "Final energies are single points by PySCF, in the def2-TZVPD basis with density fitting, in SMD's continuum of water at 25 °C, with SMD18's radii for Br and I and at least 2 Å for each metal. Elements past Kr have def2's scalar-relativistic core potentials, and there is no other relativity, no spin–orbit coupling and no counterpoise correction. The second continuum is C-PCM, with 1.2 times the van der Waals radii (1.32 Å for H, and at least 2.4 Å for metals) and no surface tensions. The values in a vacuum are on the same structures. There most ions with two or more negative charges don't bind their last electrons, which only the basis holds in. CCSD(T) is a composite estimate of its basis limit in a vacuum, with ωB97M-V's solvation energy added: Hartree–Fock in quadruple zeta, MP2's correlation extrapolated from triple and quadruple zeta (both by PySCF), and Psi4's DLPNO-CCSD(T) less its local MP2 in triple zeta, with its normal cut-offs, but for a tight one on pairs and looser ones on triples. The bases are jun-cc-pV(n+d)Z for H, B to F and Al to Cl, cc-pwCVnZ for the d block, and aug-cc-pwCVnZ less its highest diffuse shell for the heavier p block, with core potentials from Cu on. The d block's outer cores and the heavier p block's d shells are correlated, and other cores are frozen. On 14 small reactions of ours, the local approximation was 0.014 eV (0.6% of their mean size) from canonical CCSD(T) on average, and at most 0.04 eV (3%), and bound every complex a little too weakly. ωB97M-V was repeated in def2-QZVPPD, as a check of the basis. Psi4 repeated ωB97M-V as a second code, with PCMSolver's IEF-PCM on the same spheres, in the median of five tilings. It began from PySCF's orbitals in a small basis, and took from PySCF SMD's surface tensions and any core potentials' integrals.", "charges_and_bond_orders": "Charges, Wiberg's bond orders (both in intrinsic atomic orbitals) and frontier levels are ωB97M-V's in SMD. Atoms are numbered by their lines in that point's own structure, and angles are in degrees.", "free_energies": "A free energy adds to each method's energy the zero-point and thermal terms of a rigid rotor and harmonic oscillator, with Grimme's free-rotor entropy for soft modes, at 1 mol/L. Each state is the lowest arrangement that was found for it, with no symmetry number or entropy of conformers, so values are for one bond. Changes of conformer and of hydrogen bonds, the moves of protons away from an intermediate's centre or within the reactants' and products' complexes, and a metal's uptake of water are all taken to be fast.", "barriers_and_rates": "The barrier is the largest rise in free energy along the path, from the separate reactants, their complex, or any intermediate that is reached before that rise's top. B3LYP-D4, with estimated thermal terms, judges which minima off the path are so reached. But where such a minimum seemed deep enough to raise the barrier, and its way in lay within about 30 kJ/mol of that top, ωB97M-V at 25 °C settles it for all methods. Every method's barrier is along the path that is lowest by ωB97M-V, which needn't be its own lowest. Rates are Eyring's, with no tunnelling or recrossing. The continuum is that of pure water at 25 °C at every temperature, which is a rough stand-in for a hot or concentrated bath, and its own entropy is counted in the energy. Bringing molecules together costs a gas's entropy here, so a barrier from the separate reactants probably grows too fast with temperature, by roughly 15 kJ/mol in 100 K, and these rates give no reliable activation energy."}, "known_errors": "These calculations missed their check against measurements, in every method. On 31 measured rates of molecules in water, ωB97M-V's barriers are 13 kJ/mol (17%) off on average, which is over a hundredfold in rate. It orders 49 of 53 clearly different pairs of molecules' rates rightly, but its differences are about as far off as the measured ones are large. Against 19 etch rates of Si, Ge and their compounds, each taken as one site's barrier, it's 27 kJ/mol (30%) off, and orders only 16 of 21 clear pairs rightly, so it doesn't predict selectivities. Its 22 activation energies are 30 kJ/mol (51%) too low on average. No molecule tested an oxidation, fluoride's attack on Si, or any bond of Si or Ge but Si–O, and nothing tested HfO₂, ZrO₂, a low-k film or any III–V compound but AlN. For Si–N bonds, ωB97M-V's barriers are 38 kJ/mol (40%) too low on average against six etch rates of silicon nitride, and they wrongly make it faster than silica in dilute HF. Water's own path also runs in such a bath, so a barrier above water's doesn't mean that this etchant slows the step. In our own tests, three new searches in place of the one, with an earlier and less thorough way of following them up, moved 102 barriers by 4 kJ/mol (6%) on average, 13 of them by over 10, and by at most 26. Converging and vibrating the structures again in a triple-zeta basis on every atom moved 21 smaller cases' barriers by 1.2 kJ/mol (1.4%) on average, and by at most 4. The forces leave out the grid's response. Adding it, on a finer grid, moved 34 structures' free energies by 0.3 kJ/mol on average (0.4% of a typical barrier), and by at most 3.", "separate_reactants": {"about": "The zero of every level is the cluster alone at 1 mol/L, and the etchant together with its waters at 1 mol/L, each in the continuum.", "cluster": {"centre": "Si2", "centre's_charge": 1.84, "centre's_neighbours": [{"atoms": "Si2–N5", "group": "N(Si)(Si), which leaves", "length_ang": 1.724, "bond_order": 0.73, "charge": -1.34, "hydrogen_bonds_accepted": 0}, {"atoms": "Si2–N1", "group": "NH₂", "length_ang": 1.697, "bond_order": 0.83, "charge": -1.05, "hydrogen_bonds_accepted": 0, "angle_from_the_leaving_atom": 110}, {"atoms": "Si2–O3", "group": "OH", "length_ang": 1.65, "bond_order": 0.74, "charge": -0.91, "hydrogen_bonds_accepted": 0, "angle_from_the_leaving_atom": 115}, {"atoms": "Si2–O4", "group": "OH", "length_ang": 1.653, "bond_order": 0.73, "charge": -0.9, "hydrogen_bonds_accepted": 0, "angle_from_the_leaving_atom": 102}], "highest_filled_eV": -9.826, "lowest_empty_eV": 0.737}, "etchant_with_its_waters": {"molecules": "OH⁻ + 3 H₂O", "highest_filled_eV": -9.85}}, "mechanism": "associative: the centre takes a new group, and the bond breaks afterwards", "lowest_path_found": [{"point": "the reactants' complex", "molecules": "Si₃H₉N₂O₂⁻ + 4 H₂O", "free_energy_at_25_C_kJ_per_mol": {"ωB97M-V": -4.7, "PBE0-D3(BJ)": -7.4, "r²SCAN-D4": -13.0, "LC-ωPBE-D3(BJ)": 2.3, "ωB97M-V in C-PCM": -5.7}, "energy_without_thermal_terms_by_ωB97M-V_kJ_per_mol": -87.5, "centre": "Si2", "centre's_charge": 1.79, "centre's_neighbours": [{"atoms": "Si2–N5", "group": "N(Si)(Si), which leaves", "length_ang": 1.751, "bond_order": 0.68, "charge": -1.34, "hydrogen_bonds_accepted": 0}, {"atoms": "Si2–N1", "group": "NH₂", "length_ang": 1.754, "bond_order": 0.7, "charge": -1.02, "hydrogen_bonds_accepted": 1, "angle_from_the_leaving_atom": 112}, {"atoms": "Si2–O3", "group": "OH", "length_ang": 1.662, "bond_order": 0.71, "charge": -0.94, "hydrogen_bonds_accepted": 0, "angle_from_the_leaving_atom": 105}, {"atoms": "Si2–O4", "group": "O", "length_ang": 1.59, "bond_order": 0.96, "charge": -1.08, "hydrogen_bonds_accepted": 2, "angle_from_the_leaving_atom": 110}]}, {"point": "saddle 1", "what": "Between the two ends of its descents, Si2–O11 forms and H14 moves from O11 to O3.", "unstable_mode_per_cm": "149i", "that_mode_mostly_changes": ["Si2–O11"], "free_energy_at_25_C_kJ_per_mol": {"ωB97M-V": 41.7, "PBE0-D3(BJ)": 45.5, "r²SCAN-D4": 38.7, "LC-ωPBE-D3(BJ)": 48.5, "ωB97M-V in C-PCM": 40.6}, "energy_without_thermal_terms_by_ωB97M-V_kJ_per_mol": -31.3, "centre": "Si2", "centre's_charge": 1.8, "centre's_neighbours": [{"atoms": "Si2–N5", "group": "N(Si)(Si), which leaves", "length_ang": 1.762, "bond_order": 0.67, "charge": -1.33, "hydrogen_bonds_accepted": 0}, {"atoms": "Si2–N1", "group": "NH₂", "length_ang": 1.728, "bond_order": 0.76, "charge": -1.02, "hydrogen_bonds_accepted": 1, "angle_from_the_leaving_atom": 103}, {"atoms": "Si2–O3", "group": "OH", "length_ang": 1.659, "bond_order": 0.72, "charge": -0.91, "hydrogen_bonds_accepted": 0, "angle_from_the_leaving_atom": 100}, {"atoms": "Si2–O4", "group": "OH", "length_ang": 1.661, "bond_order": 0.72, "charge": -0.9, "hydrogen_bonds_accepted": 0, "angle_from_the_leaving_atom": 100}, {"atoms": "Si2–O11", "group": "OH", "length_ang": 2.466, "bond_order": 0.18, "charge": -0.91, "hydrogen_bonds_accepted": 2, "angle_from_the_leaving_atom": 178}], "other_imaginary_modes_counted_as_real_per_cm": ["32i"]}, {"point": "intermediate 1", "what": "an adduct", "molecules": "Si₃H₁₁N₂O₃⁻ + 3 H₂O", "free_energy_at_25_C_kJ_per_mol": {"ωB97M-V": 17.5, "PBE0-D3(BJ)": 22.9, "r²SCAN-D4": 16.1, "LC-ωPBE-D3(BJ)": 25.0, "ωB97M-V in C-PCM": 15.0}, "energy_without_thermal_terms_by_ωB97M-V_kJ_per_mol": -74.3, "centre": "Si2", "centre's_charge": 1.78, "centre's_neighbours": [{"atoms": "Si2–N5", "group": "N(Si)(Si), which leaves", "length_ang": 1.782, "bond_order": 0.66, "charge": -1.32, "hydrogen_bonds_accepted": 0}, {"atoms": "Si2–N1", "group": "NH₂", "length_ang": 1.768, "bond_order": 0.71, "charge": -0.99, "hydrogen_bonds_accepted": 1, "angle_from_the_leaving_atom": 121}, {"atoms": "Si2–O3", "group": "OH", "length_ang": 1.809, "bond_order": 0.51, "charge": -0.9, "hydrogen_bonds_accepted": 1, "angle_from_the_leaving_atom": 92}, {"atoms": "Si2–O4", "group": "OH", "length_ang": 1.769, "bond_order": 0.55, "charge": -0.94, "hydrogen_bonds_accepted": 0, "angle_from_the_leaving_atom": 93}, {"atoms": "Si2–O8", "group": "OH", "length_ang": 1.712, "bond_order": 0.65, "charge": -0.88, "hydrogen_bonds_accepted": 1, "angle_from_the_leaving_atom": 116}]}, {"point": "saddle 2", "what": "Between the two ends of its descents, H27 moves from O11 to N1.", "unstable_mode_per_cm": "930i", "that_mode_mostly_changes": ["N1–H27", "O11–H27"], "free_energy_at_25_C_kJ_per_mol": {"ωB97M-V": 36.3, "PBE0-D3(BJ)": 33.6, "r²SCAN-D4": 24.8, "LC-ωPBE-D3(BJ)": 40.2, "ωB97M-V in C-PCM": 32.5}, "energy_without_thermal_terms_by_ωB97M-V_kJ_per_mol": -43.4, "centre": "Si2", "centre's_charge": 1.78, "centre's_neighbours": [{"atoms": "Si2–N5", "group": "N(Si)(Si), which leaves", "length_ang": 1.781, "bond_order": 0.66, "charge": -1.33, "hydrogen_bonds_accepted": 0}, {"atoms": "Si2–N1", "group": "NH₂", "length_ang": 1.894, "bond_order": 0.54, "charge": -0.9, "hydrogen_bonds_accepted": 1, "angle_from_the_leaving_atom": 95}, {"atoms": "Si2–O3", "group": "OH", "length_ang": 1.711, "bond_order": 0.65, "charge": -0.89, "hydrogen_bonds_accepted": 1, "angle_from_the_leaving_atom": 117}, {"atoms": "Si2–O4", "group": "OH", "length_ang": 1.788, "bond_order": 0.53, "charge": -0.93, "hydrogen_bonds_accepted": 0, "angle_from_the_leaving_atom": 89}, {"atoms": "Si2–O8", "group": "OH", "length_ang": 1.689, "bond_order": 0.7, "charge": -0.94, "hydrogen_bonds_accepted": 0, "angle_from_the_leaving_atom": 118}], "other_changing_bonds": [{"atoms": "N1–H27", "length_ang": 1.343, "bond_order": 0.4}, {"atoms": "O11–H27", "length_ang": 1.184, "bond_order": 0.47}]}, {"point": "intermediate 2", "what": "an adduct", "molecules": "Si₃H₁₂N₂O₃ + OH⁻ + 2 H₂O", "free_energy_at_25_C_kJ_per_mol": {"ωB97M-V": 20.7, "PBE0-D3(BJ)": 22.6, "r²SCAN-D4": 12.6, "LC-ωPBE-D3(BJ)": 23.8, "ωB97M-V in C-PCM": 21.9}, "energy_without_thermal_terms_by_ωB97M-V_kJ_per_mol": -67.2, "centre": "Si2", "centre's_charge": 1.81, "centre's_neighbours": [{"atoms": "Si2–N5", "group": "N(Si)(Si), which leaves", "length_ang": 1.774, "bond_order": 0.62, "charge": -1.35, "hydrogen_bonds_accepted": 0}, {"atoms": "Si2–N1", "group": "NH₃", "length_ang": 2.062, "bond_order": 0.36, "charge": -0.76, "hydrogen_bonds_accepted": 0, "angle_from_the_leaving_atom": 89}, {"atoms": "Si2–O3", "group": "OH", "length_ang": 1.666, "bond_order": 0.75, "charge": -0.95, "hydrogen_bonds_accepted": 0, "angle_from_the_leaving_atom": 114}, {"atoms": "Si2–O4", "group": "OH", "length_ang": 1.732, "bond_order": 0.63, "charge": -0.94, "hydrogen_bonds_accepted": 1, "angle_from_the_leaving_atom": 99}, {"atoms": "Si2–O8", "group": "OH", "length_ang": 1.687, "bond_order": 0.69, "charge": -0.91, "hydrogen_bonds_accepted": 0, "angle_from_the_leaving_atom": 113}]}, {"point": "saddle 3", "what": "Between the two ends of its descents, H28 moves from O8 to O10.", "unstable_mode_per_cm": "835i", "that_mode_mostly_changes": ["O10–H28", "O8–H28"], "free_energy_at_25_C_kJ_per_mol": {"ωB97M-V": 18.8, "PBE0-D3(BJ)": 19.0, "r²SCAN-D4": 7.8, "LC-ωPBE-D3(BJ)": 20.8, "ωB97M-V in C-PCM": 22.8}, "energy_without_thermal_terms_by_ωB97M-V_kJ_per_mol": -58.7, "note": "By ωB97M-V, with the thermal terms, it lies under a neighbouring minimum, and so is no barrier from that side.", "centre": "Si2", "centre's_charge": 1.79, "centre's_neighbours": [{"atoms": "Si2–N5", "group": "N(Si)(Si), which leaves", "length_ang": 1.78, "bond_order": 0.61, "charge": -1.35, "hydrogen_bonds_accepted": 0}, {"atoms": "Si2–N1", "group": "NH₃", "length_ang": 2.101, "bond_order": 0.34, "charge": -0.76, "hydrogen_bonds_accepted": 0, "angle_from_the_leaving_atom": 88}, {"atoms": "Si2–O3", "group": "OH", "length_ang": 1.691, "bond_order": 0.68, "charge": -0.92, "hydrogen_bonds_accepted": 0, "angle_from_the_leaving_atom": 112}, {"atoms": "Si2–O4", "group": "OH", "length_ang": 1.766, "bond_order": 0.57, "charge": -0.91, "hydrogen_bonds_accepted": 1, "angle_from_the_leaving_atom": 97}, {"atoms": "Si2–O8", "group": "O", "length_ang": 1.625, "bond_order": 0.87, "charge": -1.05, "hydrogen_bonds_accepted": 1, "angle_from_the_leaving_atom": 116}], "other_changing_bonds": [{"atoms": "O8–H28", "length_ang": 1.221, "bond_order": 0.42}, {"atoms": "O10–H28", "length_ang": 1.203, "bond_order": 0.44}]}, {"point": "intermediate 3", "what": "an adduct", "molecules": "Si₃H₁₁N₂O₃⁻ + 3 H₂O", "free_energy_at_25_C_kJ_per_mol": {"ωB97M-V": -0.6, "PBE0-D3(BJ)": 3.5, "r²SCAN-D4": -5.9, "LC-ωPBE-D3(BJ)": 5.8, "ωB97M-V in C-PCM": 0.2}, "energy_without_thermal_terms_by_ωB97M-V_kJ_per_mol": -81.2, "centre": "Si2", "centre's_charge": 1.78, "centre's_neighbours": [{"atoms": "Si2–N5", "group": "N(Si)(Si), which leaves", "length_ang": 1.828, "bond_order": 0.58, "charge": -1.33, "hydrogen_bonds_accepted": 0}, {"atoms": "Si2–N1", "group": "NH₃", "length_ang": 2.19, "bond_order": 0.3, "charge": -0.77, "hydrogen_bonds_accepted": 0, "angle_from_the_leaving_atom": 174}, {"atoms": "Si2–O3", "group": "OH", "length_ang": 1.693, "bond_order": 0.68, "charge": -0.92, "hydrogen_bonds_accepted": 0, "angle_from_the_leaving_atom": 97}, {"atoms": "Si2–O4", "group": "OH", "length_ang": 1.698, "bond_order": 0.65, "charge": -0.88, "hydrogen_bonds_accepted": 1, "angle_from_the_leaving_atom": 92}, {"atoms": "Si2–O8", "group": "O", "length_ang": 1.607, "bond_order": 0.88, "charge": -1.06, "hydrogen_bonds_accepted": 2, "angle_from_the_leaving_atom": 99}]}, {"point": "saddle 4", "what": "Between the two ends of its descents, Si2–N5 breaks.", "unstable_mode_per_cm": "134i", "that_mode_mostly_changes": ["Si2–N5"], "free_energy_at_25_C_kJ_per_mol": {"ωB97M-V": 45.0, "PBE0-D3(BJ)": 45.4, "r²SCAN-D4": 32.1, "LC-ωPBE-D3(BJ)": 54.4, "ωB97M-V in C-PCM": 46.4}, "energy_without_thermal_terms_by_ωB97M-V_kJ_per_mol": -40.4, "centre": "Si2", "centre's_charge": 1.82, "centre's_neighbours": [{"atoms": "Si2–N5", "group": "N(Si)(Si), which leaves", "length_ang": 2.52, "bond_order": 0.2, "charge": -1.35, "hydrogen_bonds_accepted": 1}, {"atoms": "Si2–N1", "group": "NH₃", "length_ang": 1.917, "bond_order": 0.45, "charge": -0.77, "hydrogen_bonds_accepted": 0, "angle_from_the_leaving_atom": 169}, {"atoms": "Si2–O3", "group": "OH", "length_ang": 1.66, "bond_order": 0.72, "charge": -0.91, "hydrogen_bonds_accepted": 0, "angle_from_the_leaving_atom": 82}, {"atoms": "Si2–O4", "group": "OH", "length_ang": 1.652, "bond_order": 0.73, "charge": -0.93, "hydrogen_bonds_accepted": 0, "angle_from_the_leaving_atom": 85}, {"atoms": "Si2–O8", "group": "O", "length_ang": 1.579, "bond_order": 0.97, "charge": -1.07, "hydrogen_bonds_accepted": 2, "angle_from_the_leaving_atom": 90}]}, {"point": "the products' complex", "molecules": "SiH₄NO₃⁻ + Si₂H₇N + 3 H₂O", "free_energy_at_25_C_kJ_per_mol": {"ωB97M-V": -23.6, "PBE0-D3(BJ)": -24.6, "r²SCAN-D4": -33.7, "LC-ωPBE-D3(BJ)": -14.6, "ωB97M-V in C-PCM": -22.1}, "energy_without_thermal_terms_by_ωB97M-V_kJ_per_mol": -103.7, "centre": "Si2", "centre's_charge": 1.83, "centre's_neighbours": [{"atoms": "Si2–N5", "group": "NH(Si)(Si), which leaves", "length_ang": 3.805, "bond_order": 0, "charge": -1.19, "hydrogen_bonds_accepted": 1}, {"atoms": "Si2–N1", "group": "NH₂", "length_ang": 1.749, "bond_order": 0.7, "charge": -1.04, "hydrogen_bonds_accepted": 1}, {"atoms": "Si2–O3", "group": "OH", "length_ang": 1.672, "bond_order": 0.69, "charge": -0.93, "hydrogen_bonds_accepted": 0}, {"atoms": "Si2–O4", "group": "OH", "length_ang": 1.662, "bond_order": 0.7, "charge": -0.96, "hydrogen_bonds_accepted": 0}, {"atoms": "Si2–O10", "group": "O", "length_ang": 1.584, "bond_order": 0.98, "charge": -1.12, "hydrogen_bonds_accepted": 2}]}], "barrier": {"at_25_C_kJ_per_mol": {"ωB97M-V": 49.7, "PBE0-D3(BJ)": 52.9, "r²SCAN-D4": 51.7, "LC-ωPBE-D3(BJ)": 54.4, "ωB97M-V in C-PCM": 52.0}, "range_over_the_methods_kJ_per_mol": 4.7, "that_range_as_percent_of_ωB97M-V's_barrier": 9, "by_ωB97M-V_it_runs": "from the reactants' complex to saddle 4", "its_parts_by_ωB97M-V_kJ_per_mol": {"energy_in_a_vacuum": 88.3, "the_continuum": -41.2, "zero_point_energy": 1.0, "thermal_enthalpy": -1.4, "minus_T_times_entropy": 3.1}, "the_same_rise_by_the_structures'_B3LYP-D4_kJ_per_mol": 64.0, "the_same_rise_in_repeats_kJ_per_mol": {"ωB97M-V/def2-QZVPPD": 50.1, "ωB97M-V by Psi4": 49.3}}, "rates": [{"celsius": 25, "barrier_by_ωB97M-V_kJ_per_mol": 49.7, "log10_of_the_rate_per_second_with_1_mol_per_L_of_etchant": {"ωB97M-V": 4.1, "PBE0-D3(BJ)": 3.5, "r²SCAN-D4": 3.7, "LC-ωPBE-D3(BJ)": 3.3, "ωB97M-V in C-PCM": 3.7}, "log10_of_the_dilute_rate_constant_from_the_separate_reactants_by_ωB97M-V_L_per_mol_s": 4.9}, {"celsius": 80, "barrier_by_ωB97M-V_kJ_per_mol": 57.1, "log10_of_the_rate_per_second_with_1_mol_per_L_of_etchant": {"ωB97M-V": 4.4, "PBE0-D3(BJ)": 4.4, "r²SCAN-D4": 5.2, "LC-ωPBE-D3(BJ)": 3.0, "ωB97M-V in C-PCM": 4.2}}], "net_reaction": {"about": "That bond's reaction with the neutral reagent, between separate molecules in the continuum with no explicit water, each at 1 mol/L but for water, which is pure. Against eight measured equilibria, ωB97M-V's net reactions are 28 kJ/mol (109%) too favourable for the four in which HF replaces a borate's OH, and 6 (47%) off on average for the rest.", "smiles": "N[Si](O)(O)N([SiH3])[SiH3] + O >> N[Si](O)(O)O + [SiH3]N[SiH3]", "free_energy_at_25_C_kJ_per_mol": {"ωB97M-V": -40.0, "PBE0-D3(BJ)": -37.6, "r²SCAN-D4": -43.7, "LC-ωPBE-D3(BJ)": -34.6, "CCSD(T)": -39.9, "ωB97M-V in C-PCM": -42.3}, "energy_without_thermal_terms_by_ωB97M-V_kJ_per_mol": -19.4}, "other_saddles_or_held_points": {"about": "These are the structures' own B3LYP-D4 energies, with no thermal terms, above the reactants' complex. None is on the paths above.", "list": [{"between": ["the reactants' complex", "intermediate 3"], "is_a_saddle": true, "energy_kJ_per_mol": 76.8, "changing_bonds_ang": ["Si–O 2.15", "O–H 1.02", "O–H 1.05", "O–H 1.55", "O–H 1.47"]}, {"between": ["the products' complex", "intermediate 1"], "is_a_saddle": true, "energy_kJ_per_mol": 79.0, "changing_bonds_ang": ["Si–N 2.43"]}]}, "starts_in_the_search": 8799, "series": ["Si–N(SiH₃)₂, with NH₂ or OH on the centre, in which what changes is the number of OH groups on the centre", "Si(NH₂)(OH)₂–N(SiH₃)₂ with each etchant"], "structures_ang": {"the separate cluster": ["N -1.350 0.827 1.599", "Si -0.063 -0.157 1.097", "O -0.504 -1.651 1.643", "O 1.455 0.200 1.646", "N 0.132 -0.035 -0.611", "Si -1.292 -0.124 -1.620", "Si 1.706 0.233 -1.321", "H -1.839 0.652 2.474", "H -1.383 1.812 1.344", "H 0.151 -2.362 1.593", "H 1.636 0.141 2.595", "H -2.321 -0.958 -0.956", "H -0.936 -0.737 -2.922", "H -1.872 1.218 -1.885", "H 1.525 0.271 -2.794", "H 2.655 -0.857 -0.986", "H 2.299 1.524 -0.896"], "the reactants' complex": ["N 0.854 1.443 -0.198", "Si -0.427 0.255 -0.047", "O -0.644 -0.312 -1.594", "O -0.039 -0.842 1.036", "N -1.963 0.984 0.373", "Si -2.752 0.412 1.810", "Si -2.730 2.157 -0.645", "O 2.508 -0.836 1.884", "O 1.595 -1.880 -2.182", "O 0.603 -3.198 0.054", "O 3.135 0.017 -0.831", "H 1.100 1.920 0.672", "H 0.701 2.161 -0.909", "H 0.119 -0.830 -1.943", "H 3.805 0.586 -1.239", "H -4.032 1.162 1.933", "H -3.085 -1.034 1.755", "H -1.960 0.661 3.040", "H -3.269 3.287 0.154", "H -1.736 2.689 -1.610", "H -3.864 1.585 -1.421", "H 2.972 -0.585 1.064", "H 2.253 -1.260 -1.794", "H 1.337 -2.462 -1.428", "H 0.339 -2.314 0.466", "H 1.289 -3.553 0.639", "H 2.343 0.611 -0.646", "H 1.548 -0.824 1.607"], "saddle 1": ["N -0.487 -1.034 -0.288", "Si 0.271 0.295 0.516", "O -0.069 1.792 -0.111", "O 1.810 0.066 1.097", "N -0.616 0.401 2.035", "Si -2.049 1.375 2.102", "Si -0.030 -0.472 3.414", "O -2.252 0.005 -2.291", "O 2.507 -2.162 -1.843", "O 0.068 0.678 -3.700", "O 1.529 0.249 -1.605", "H -0.963 -1.696 0.324", "H 0.050 -1.536 -0.991", "H 0.275 1.850 -1.018", "H 2.432 -0.141 0.383", "H -2.843 0.987 3.297", "H -2.893 1.174 0.898", "H -1.765 2.830 2.218", "H 1.125 0.187 4.079", "H 0.392 -1.845 3.038", "H -1.117 -0.576 4.420", "H -1.521 0.268 -2.896", "H 2.148 -1.217 -1.743", "H -1.756 -0.357 -1.516", "H 0.327 0.023 -4.364", "H 2.491 -2.528 -0.947", "H 0.675 0.500 -2.893", "H 2.261 0.882 -1.613"], "intermediate 1": ["N 1.061 1.097 0.547", "Si 0.082 -0.297 0.072", "O -1.437 0.644 0.357", "O 1.583 -1.133 -0.351", "N -0.381 -1.531 1.271", "Si 0.873 -2.519 1.940", "Si -2.045 -1.734 1.693", "O -0.482 -0.544 -1.525", "O 1.081 0.656 -3.476", "O -1.590 2.808 -1.345", "O 1.249 2.774 -1.634", "H 0.659 1.739 1.228", "H 2.024 0.893 0.808", "H -1.487 1.063 1.227", "H 1.438 -1.890 -0.934", "H 0.322 -3.198 3.148", "H 2.042 -1.732 2.407", "H 1.362 -3.608 1.052", "H -2.182 -3.025 2.425", "H -2.591 -0.688 2.600", "H -2.936 -1.829 0.509", "H -1.372 -0.191 -1.667", "H 0.531 0.144 -2.838", "H 1.269 1.476 -2.973", "H -0.641 2.956 -1.532", "H -1.580 2.031 -0.732", "H 1.244 2.176 -0.820", "H 1.905 3.464 -1.456"], "saddle 2": ["N -1.125 0.333 -0.105", "Si 0.706 0.028 0.271", "O 0.734 1.624 0.885", "O 2.460 -0.122 0.582", "N 0.421 -1.284 1.441", "Si -1.053 -1.515 2.311", "Si 1.781 -2.329 1.734", "O 1.001 -0.381 -1.341", "O -0.901 -0.267 -3.467", "O 0.028 3.668 -0.887", "O -1.644 1.853 -2.055", "H -1.625 -0.524 -0.356", "H -1.633 0.737 0.684", "H 1.623 1.843 1.202", "H 2.970 -0.253 -0.228", "H -2.126 -2.171 1.511", "H -1.608 -0.226 2.801", "H -0.806 -2.370 3.499", "H 1.216 -3.554 2.385", "H 2.444 -2.833 0.507", "H 2.800 -1.834 2.695", "H 0.268 -0.366 -1.989", "H -0.392 -0.004 -4.248", "H -1.246 0.587 -3.077", "H 0.328 3.018 -0.213", "H -0.623 3.133 -1.405", "H -1.405 1.162 -1.123", "H -2.592 2.048 -2.017"], "intermediate 2": ["N 1.965 -1.393 -1.815", "Si 1.141 -0.539 -0.129", "O 0.374 -2.013 -0.001", "O 0.639 0.052 1.420", "N 0.297 0.622 -1.171", "Si 1.057 2.137 -1.497", "Si -1.278 0.197 -1.741", "O 2.751 -0.114 0.143", "O -1.259 2.044 1.647", "O -1.176 -1.801 2.093", "O -3.021 -0.013 2.406", "H 2.573 -2.184 -1.583", "H 1.245 -1.752 -2.446", "H -0.238 -2.064 0.805", "H -0.026 -0.559 1.842", "H 0.115 3.017 -2.232", "H 2.281 1.980 -2.330", "H 1.471 2.831 -0.249", "H -1.232 -0.946 -2.696", "H -2.187 -0.200 -0.637", "H -1.875 1.356 -2.449", "H 2.531 -0.730 -2.349", "H -2.314 -0.751 2.331", "H -0.500 1.439 1.468", "H -0.972 -2.338 2.872", "H -1.959 1.416 1.937", "H -3.263 0.013 3.343", "H 2.861 0.294 1.015"], "saddle 3": ["N 1.723 -1.167 -2.085", "Si 0.980 -0.633 -0.193", "O 2.626 -0.367 0.089", "O 0.574 -0.219 1.475", "N 0.204 0.768 -0.969", "Si 1.097 2.235 -1.129", "Si -1.409 0.548 -1.541", "O 0.158 -2.033 -0.253", "O -1.025 1.791 2.191", "O -1.257 -2.426 1.673", "O -2.768 -0.434 2.741", "H 2.280 -2.024 -2.033", "H 0.957 -1.353 -2.734", "H 2.782 -0.125 1.014", "H -0.026 -0.892 1.850", "H 0.216 3.299 -1.671", "H 2.258 2.091 -2.051", "H 1.641 2.699 0.175", "H -1.932 1.842 -2.049", "H -1.483 -0.438 -2.655", "H -2.321 0.065 -0.473", "H 2.316 -0.451 -2.512", "H -2.217 -1.175 2.373", "H -1.337 2.297 1.426", "H -0.868 -3.110 2.236", "H -0.379 1.122 1.825", "H -2.238 0.371 2.570", "H -0.551 -2.280 0.710"], "intermediate 3": ["N 0.538 1.933 -1.836", "Si -0.177 0.797 -0.106", "O -1.308 2.057 -0.109", "O 1.330 1.177 0.578", "N -0.757 -0.003 1.431", "Si -0.322 0.610 2.975", "Si -1.608 -1.479 1.203", "O -0.360 -0.447 -1.108", "O -1.494 -0.267 -3.430", "O 1.392 -2.338 -1.215", "O 2.759 -1.220 0.954", "H -0.209 1.926 -2.534", "H 0.781 2.914 -1.672", "H -1.955 1.938 0.601", "H 1.910 1.772 0.085", "H -0.325 2.098 2.987", "H -1.292 0.160 4.013", "H 1.022 0.179 3.457", "H -0.787 -2.639 0.763", "H -2.768 -1.367 0.278", "H -2.177 -1.887 2.525", "H 1.347 1.487 -2.276", "H -1.033 -0.324 -2.524", "H -0.772 -0.272 -4.075", "H 0.683 -1.604 -1.164", "H 0.934 -3.142 -0.929", "H 2.301 -0.351 0.926", "H 2.344 -1.707 0.204"], "saddle 4": ["N 0.689 2.198 -2.092", "Si 0.268 1.003 -0.654", "O -0.900 2.052 -0.118", "O 1.777 1.156 0.002", "N -0.322 -0.178 1.492", "Si -0.070 0.662 2.938", "Si -1.519 -1.335 1.185", "O -0.106 -0.301 -1.463", "O -2.439 -0.594 -2.634", "O 1.483 -2.370 -1.402", "O 2.146 -1.388 1.144", "H -0.118 2.357 -2.705", "H 1.005 3.122 -1.775", "H -1.343 1.720 0.679", "H 2.086 0.358 0.484", "H 1.383 0.877 3.214", "H -0.671 2.036 2.958", "H -0.623 -0.021 4.151", "H -1.009 -2.536 0.463", "H -2.673 -0.837 0.371", "H -2.146 -1.868 2.440", "H 1.435 1.816 -2.681", "H -3.064 -0.743 -1.910", "H -1.553 -0.473 -2.172", "H 0.865 -1.570 -1.458", "H 2.157 -2.219 -2.080", "H 2.049 -1.846 0.279", "H 1.214 -1.077 1.344"], "the products' complex": ["N -1.579 0.217 -2.562", "Si -1.871 0.685 -0.902", "O -3.458 1.150 -0.661", "O -1.015 2.097 -0.709", "N 0.800 -0.033 1.710", "Si 0.431 1.155 2.914", "Si 1.925 -1.343 1.835", "O -0.195 -2.548 -0.831", "O 1.693 1.421 -0.691", "O -1.507 -0.490 0.095", "O 1.101 -0.640 -2.451", "H -2.064 -0.625 -2.877", "H -1.724 0.944 -3.264", "H -3.796 1.848 -1.241", "H -0.021 -0.222 1.086", "H 1.626 1.346 3.773", "H -0.713 0.763 3.783", "H 0.077 2.447 2.275", "H 1.264 -2.636 2.159", "H 2.894 -1.023 2.912", "H 2.666 -1.531 0.562", "H 0.932 -1.415 -1.874", "H 1.598 0.681 -1.340", "H -0.036 1.985 -0.740", "H -0.728 -1.775 -0.447", "H -0.028 -3.148 -0.091", "H 0.176 -0.296 -2.601", "H 1.552 0.987 0.178"]}, "run_times": ["search by a learned potential (OrbMol-v2) plus a model of solvation (28 atoms): 832 s on 32 vCPUs (AMD EPYC).", "convergence of saddles, with the descents to their ends, by B3LYP-D4 in C-PCM water, in PySCF, 6 runs (28 atoms): 474 to 724 s each on 8 vCPUs (AMD EPYC, Intel Xeon).", "relaxation of the lowest candidates by B3LYP-D4 in C-PCM water, in PySCF, 6 runs (17 to 28 atoms): 175 to 531 s each on 8 vCPUs (AMD EPYC, Intel Xeon).", "vibrations by B3LYP-D4 in C-PCM water, in PySCF, 9 runs (28 atoms): 421 to 698 s each on 32 vCPUs (AMD EPYC, Intel Xeon).", "search by a learned potential (OrbMol-v2) plus a model of solvation, 2 runs (11 to 17 atoms): 276 to 298 s each on 16 vCPUs (AMD EPYC).", "vibrations by B3LYP-D4 in C-PCM water, in PySCF (17 atoms): 204 s on 16 vCPUs (AMD EPYC).", "relaxation of the lowest candidates by B3LYP-D4 in C-PCM water, in PySCF, 4 runs (3 to 11 atoms): 17 to 108 s each on 4 vCPUs (AMD EPYC).", "vibrations by B3LYP-D4 in C-PCM water, in PySCF, 4 runs (3 to 11 atoms): 7 to 106 s each on 4 vCPUs (AMD EPYC).", "search by a learned potential (OrbMol-v2) plus a model of solvation, 3 runs (3 to 10 atoms): 10 to 237 s each on 4 vCPUs (AMD EPYC).", "def2-TZVPD single points in PySCF, in four functionals in SMD water, and in ωB97M-V also in C-PCM and a vacuum, 14 runs (3 to 28 atoms): 18 to 1,343 s each on 4 vCPUs (AMD EPYC, Intel Xeon).", "ωB97M-V/def2-QZVPPD single point in SMD water, in PySCF, 9 runs (28 atoms): 225 to 350 s each on 16 vCPUs (AMD EPYC, Intel Xeon).", "ωB97M-V/def2-QZVPPD single point in SMD water, in PySCF (17 atoms): 109 s on 8 vCPUs (AMD EPYC).", "ωB97M-V/def2-QZVPPD single point in SMD water, in PySCF (11 atoms): 61 s on 4 vCPUs (AMD EPYC)."]}